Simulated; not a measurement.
{"formula": "Na3LiZr2Se6", "space_group": "C2/m", "property": "refractive index and optical absorption", "method": {"name": "r²SCAN by independent particles, moved to HSE06's gap, without excitons, local fields, phonons or spin–orbit coupling", "program": "dft", "known_error": "In our tests on 54 crystals with direct gaps over 1.2 eV, it missed the refractive index measured below the gap by 3% on average, while Abbe numbers were about a quarter too high, and absorption near the edge was often only half the measured."}, "notes": ["The onsets share the error of HSE06's gap. In our tests on 150 semiconductors to which it gave 1 to 4 eV, HSE06 missed the measured gap by 0.3 eV on average, and was up to about 1 eV too narrow in ionic ones.", "Coordinates of k are in the reciprocal axes of the conventional cell.", "The remaining notes are on the crystal's structure and ground state.", "The gap in r²SCAN is typically 20 to 30% too narrow, by our tests."], "values": {"refractive_index_at_long_wavelengths": 2.63, "electronic_permittivity": 6.94, "refractive_index_at_589_nm": 3.07, "refractive_index_at_589_nm_by_polarisation": {"perpendicular to the ab plane": 2.76, "along b": 3.2, "along a": 3.23}, "birefringence_at_long_wavelengths": 0.227, "birefringence_at_589_nm": 0.463, "abbe_number": null, "onset_of_direct_absorption_at_1_per_μm_eV": 2.5, "onset_above_band_gap_eV": 0.54, "onset_of_direct_absorption_at_10_per_μm_eV": 2.59, "direct_absorption_at_589_nm_per_μm": 0, "efficiency_of_an_ideal_solar_cell_0.5_μm_thick_by_direct_absorption_percent": 9.9}, "structure": {"cell": {"a": 6.844, "b": 11.856, "c": 7.225, "beta": 108.46}, "sites": [["Na", "2a", 0, 0, 0], ["Na", "4g", 0, 0.3378, 0], ["Li", "2d", 0, 0.5, 0.5], ["Zr", "4h", 0, 0.1676, 0.5], ["Se", "4i", 0.2274, 0, 0.7215], ["Se", "8j", 0.2476, 0.3267, 0.7218]], "relaxed_in": "r²SCAN", "starting_structure": "a calculated one, made by putting other elements into a structure from the Materials Project or the Crystallography Open Database and relaxing it with the learned potential PET-OMat"}, "ground_state": {"method": "r²SCAN", "program": "dft", "energy_above_hull_meV_per_atom": 0, "magnetic_order": "none"}, "notes_on_the_results": {"notes": ["Every transition is moved up by 0.43 eV, which makes the least direct gap 2.16 eV, as in HSE06. The band gap in HSE06 is 1.95 eV, and without phonons nothing is absorbed between the two.", "The transition across r²SCAN's least direct gap, at the zone-boundary point k = (0, 1, 0), is forbidden or nearly so: its Kane energy 2|p|²/m is under 0.01 eV. The first transition at that point whose mean Kane energy is 1 eV or more lies 1.01 eV higher.", "Direct absorption that is under 1 per μm, but can still matter in a thick piece, begins at the least direct gap of 2.16 eV.", "The polarisations' onsets lie close together: their spread, from where one reaches 1 per μm to where all do, is 0.04 eV.", "Up to 9 eV, the mean ε₂, smoothed by 0.1 eV, has peaks of 9.4 at 2.8 eV, 9.7 at 3.4 eV, 9.2 at 5.4 eV and 5.7 at 8.1 eV.", "The mean index rises by 1.0718 from 656 to 486 nm, for an Abbe number of 1.9, which doesn't count, since the crystal absorbs at or near those wavelengths.", "Sunlight (AM1.5G) offers 15.6 mA/cm² above the band gap of 1.95 eV, of which a film 500 nm thick on a mirror, with no reflection at its front, absorbs 6.6 by direct transitions. With only the radiative loss of a perfect absorber with that gap, a film's efficiency would be 9.9%.", "Spin–orbit coupling, which is left out, narrows the band gap by 0.15 eV, but hardly changes the least direct one."]}, "run_times": {"this_property": ["HSE06 single point with band energies (12 atoms, 36 k-points, bands at 3 k-points): 17 s on 16 vCPUs (AMD EPYC).", "r²SCAN single point with independent-particle optics (12 atoms, 4×4×4 k-mesh, 137 bands, k·p interpolation between the k-points): 2.2 min on 4 vCPUs (AMD EPYC).", "r²SCAN single point with independent-particle optics (12 atoms, 4×4×4 k-mesh, 1 k-point for the optics, 31 empty bands): 23 s on 4 vCPUs (AMD EPYC).", "Together these used 15 vCPU-minutes."]}}